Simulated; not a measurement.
{"formula": "K2ZnP2O7", "space_group": "P4_2/mnm", "property": "effective masses", "method": {"name": "r²SCAN without spin–orbit coupling or phonons, as the bare bands' conductivity masses, averaged over each edge's carriers at 300 K", "program": "The DFT code and BoltzTraP2 26.3.1", "known_error": "We have no test on bands as narrow as its holes', whose masses depend strongly on the functional, and whose real carriers often hop as small polarons, while in our tests the electrons' masses of 12 semiconductors were 8% off HSE06's."}, "notes": ["A carrier's mass is the harmonic mean over directions.", "The distance to the next band is the least at one k-point, among the states within 0.1 eV of the edge.", "The remaining notes are on the crystal's structure and ground state.", "The gap in r²SCAN is typically 20 to 30% too narrow, by our tests."], "values": {"electron_mass_mₑ": 0.51, "electron_masses_by_direction_mₑ": {"in the ab plane": 0.46, "along c": 0.66}, "electron_density_of_states_mass_mₑ": 0.51, "effective_density_of_conduction_states_at_300_K_per_cm3": 9.2e+18, "conduction_bottom_at": "Γ", "distance_to_the_next_conduction_band_eV": 0.78, "hole_mass_mₑ": 3.6, "hole_masses_by_direction_mₑ": {"in the ab plane": 3.8, "along c": 3.3}, "hole_density_of_states_mass_mₑ": 3.5, "effective_density_of_valence_states_at_300_K_per_cm3": 1.6e+20, "valence_top_at": "Γ", "distance_to_the_next_valence_band_eV": 0.0}, "structure": {"cell": {"a": 7.861, "c": 11.32}, "sites": [["K", "4f", 0.1493, 0.1493, 0], ["K", "4g", 0.3154, 0.6846, 0], ["Zn", "4d", 0, 0.5, 0.25], ["P", "8j", 0.3629, 0.3629, 0.217], ["O", "4e", 0, 0, 0.3337], ["O", "8j", 0.3638, 0.3638, 0.349], ["O", "16k", 0.0789, 0.6963, 0.3413]], "relaxed_in": "r²SCAN", "starting_structure": "a measured one from the Crystallography Open Database"}, "ground_state": {"method": "r²SCAN", "program": "dft", "energy_above_hull_meV_per_atom": 0, "magnetic_order": "none"}, "run_times": {"this_property": ["r²SCAN single point with band energies, 6 runs (48 atoms, 18 k-points): from 14 s (bands at 20 k-points) to 1.9 min (bands at 320 k-points) on 16 vCPUs (AMD EPYC), summing to 6.2 min.", "BoltzTraP2, band interpolation and Boltzmann transport (48 atoms, 14 bands, 271 irreducible k-points): 7 s on 4 vCPUs (AMD EPYC).", "Together these used 99 vCPU-minutes."]}}